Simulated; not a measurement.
{"formula": "La6Ru2Ir", "space_group": "C2/m", "property": "Mössbauer parameters", "of": {"nucleus": "193Ir"}, "method": {"name": "r²SCAN", "program": "dft", "known_error": "These runs use the DFT code's usual PAW data, as the ground state did."}, "notes": ["The hyperfine field rests on the calculated magnetic order, leaves out its orbital and dipolar parts, which can be as large, and isn't given as a value. It has hardly been tested at this nucleus, and may be several times off.", "Spin–orbit coupling is left out, which can move the gradients at and beside Ir. In our tests it moved some heavy elements' by next to nothing, and Bi's in Bi₂Se₃ by over half.", "The gradients are those of the magnetic state, whose order, uneven filling of the orbitals or slight distortion can give a site a gradient or an asymmetry that the structure's symmetry forbids.", "Where the asymmetry is near 1, the signs and Vzz's axis say little."], "caution": "The crystal's structure or ground state is in some doubt; see the notes after the results.", "values": {"sites": {"Ir": {"isomer_shift_mm_per_s": 2.83, "quadrupole_splitting_mm_per_s": 5.0, "Vzz_1e21_V_per_m2": 29.0, "asymmetry": 0.87, "Vzz_axis": "at 18° to its shortest bond (to La)", "contact_hyperfine_field_T": null}}}, "structure": {"cell": {"a": 6.474, "b": 10.9, "c": 7.316, "beta": 94.75}, "sites": [["La", "4i", 0.23, 0, 0.8432], ["La", "8j", 0.2309, 0.3265, 0.7069], ["Ru", "4g", 0, 0.2392, 0], ["Ir", "2c", 0, 0, 0.5]], "relaxed_in": "r²SCAN", "starting_structure": "a calculated one from the Alexandria database"}, "ground_state": {"method": "r²SCAN", "program": "dft", "energy_above_hull_meV_per_atom": 101, "magnetic_order": "ferromagnetic", "kind_of_order_is_decided_in_this_method": false}, "notes_on_the_results": {"notes": ["The parameters are for atoms at rest. Velocities are for the γ ray of 73 keV. The splitting has the sign of eQVzz, for the ground level's tabulated quadrupole moment Q of +751 mb (Stone, IAEA, INDC(NDS)-0833, 2021).", "At Ir the calculation gives a contact hyperfine field of +2.0 T, counted as positive along the crystal's net spin moment.", "By Löwdin's projections in the DFT code, Ir's d orbitals hold 8.09 electrons, and dxy + dx²−y² − (dxz + dyz)/2 − dz² is +0.08, with z along the axis of Vzz. These counts move charge from anions to cations, so they compare only between sites with like neighbours, and to about 0.03 electron. A positive imbalance makes Vzz more positive, but uneven p orbitals, which aren't counted, often outweigh it.", "The isomer shift is against Ir metal, from the density at the nucleus by a straight line that is fitted to the measured shifts of 7 sites. So few sites make the known error itself unsure, and five of them are complex ions, which we calculated in salts of our own choice.", "The remaining notes are on the crystal's structure and ground state.", "The magnetic order is undecided, since the lowest states are too close to rank with confidence. DFT often gives a metal weak moments that the real one lacks, so this one's may not be real."]}, "run_times": {"this_property": ["r²SCAN single point with electric field gradients (9 atoms, 1,600 k-points, spin-polarised): 11 min on 16 vCPUs (Intel Xeon).", "r²SCAN single point with electric field gradients on a coarser k-mesh as a check (9 atoms, 800 k-points, spin-polarised): 8.4 min on 16 vCPUs (Intel Xeon).", "r²SCAN single point (9 atoms, 360 k-points, spin-polarised): 77 s on 16 vCPUs (AMD EPYC).", "Together these used 5.4 vCPU-hours."]}}